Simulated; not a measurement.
{"formula": "RbBr", "space_group": "Fm-3m", "property": "the electronic and static permittivities, Born charges and optical vibrations at Γ", "method": {"name": "the dielectric response, starting from the crystal as relaxed in BLYP", "program": "our DFT code", "run_in": "BLYP", "as_run": ["Our DFT code calculated the response to a field and the vibrations at Γ by perturbation theory in BLYP, for the relaxed crystal."], "by_quantity": ["birefringence: BLYP, of the electrons alone, at long wavelengths; in size", "refractive index: BLYP, of the electrons alone, at long wavelengths"], "in_general": "Perturbation theory gives the electronic permittivity and, except in most magnets, the Born charges. Where it can't take the ground state's functional, another stands in. Harmonic vibrations give the ions' part. Against measurements, r²SCAN's electronic permittivity was typically 5% off (HSE06's 2%), at worst 31% high or 66% low, and the top frequency 3%. Across 120 crystals, r²SCAN's static permittivity was typically 4% off below 20, and 21% above. Our DFT code gives the electrons' response and force constants. A repeat uses VASP. Our own scripts take slopes where runs give only forces or Berry phases, impose symmetry and sum rules, find the modes, and apply Gonze and Lee's formulas."}, "notes": ["Our DFT code calculated the response to a field and the vibrations at Γ by perturbation theory in BLYP, for the relaxed crystal."], "structure": {"cell": {"a": 7.152}, "sites": [["Rb", "4a", 0, 0, 0], ["Br", "4b", 0.5, 0.5, 0.5]], "relaxed_in": "BLYP", "starting_structure": "a measured one from the Crystallography Open Database"}, "values": {"electronic_permittivity": 2.38, "static_permittivity": 6.0, "refractive_index": 1.543, "birefringence": 0, "lowest_optical_vibration_at_Γ_in_cm⁻¹": 70, "highest_vibration_at_Γ_without_the_longitudinal_shift_in_cm⁻¹": 70, "highest_vibration_at_Γ_with_the_longitudinal_shift_in_cm⁻¹": 111}, "notes_on_the_results": {"notes": ["Electronic permittivity ε∞, with the ions held: 2.38. Well below the gap and above the vibrations, the mean gives a refractive index of 1.543.", "Born charges in e, as means over directions: Rb +1.16, Br −1.16.", "Static permittivity, with the ions free and the cell held: 5.99. The ions' part comes from the vibration at 70 cm⁻¹, whose kinetic energy is 52% Br and 48% Rb.", "Optical vibrations at Γ, without the longitudinal shift, in cm⁻¹: 70* (×3). Those marked * are infrared-active. With the field that a long polar wave brings, the highest frequency in any direction is 111 cm⁻¹."]}, "run_times": {"this_calculation": ["Our DFT code, BLYP DFPT Γ-point phonons, permittivity and Born charges with their ground state (2 atoms, 5×5×5 k-mesh, 6×6×6 k-mesh for the field's response in a reduced basis): 11 s on 4 vCPUs (Intel Xeon)."]}}